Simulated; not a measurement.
{"formula": "TlYFeCl6", "space_group": "C2", "property": "relaxed structure and formation energy", "method": {"name": "r²SCAN+U+rVV10 (U = 2.5 eV on Fe)", "program": "our DFT code", "known_error": "On oxides and halides with a U in our tests, it missed measured formation enthalpies by 0.03 eV per atom and volumes by 2% on average. Its competing phases and elements may have used any of our builds. Put on one zero, their energies agreed within 0.13 meV per atom in nine of ten, but about one magnetic run in fifty ended in another state."}, "notes": ["A learned potential took the relaxation's first steps, and DFT finished it. No distortion of lower symmetry was looked for, except any that an order of spins or orbitals brings, so the crystal may be unstable against one.", "The values with spin–orbit coupling rest on a further run, with no atom moved and the spins started along c. All the others leave it out. In our tests on six compounds, our DFT code and VASP differed by 0.01 eV per atom on average in the coupling's effect on the formation energy.", "The hull is built from a list of measured and predicted phases of these elements, in the same method. Most of those were relaxed by a learned potential and then loosely by DFT, which in a few left the potential's cell as it was.", "The energies of the metals with a U, and of O₂, F₂ and Cl₂, each have a shift that is fitted to measured formation enthalpies.", "A label such as Cl1 counts that element's sites, in the structure's order.", "The crystal's structure is within 0.1 Å of space group P312.", "Our list of phases has no other structure of this formula, so none was compared.", "In our tests on five chlorides and bromides, the gap in r²SCAN with a U was up to 1.5 eV too narrow.", "r²SCAN+U+rVV10 can choose the wrong magnetic order, or give one to a crystal that really has none.", "With a U, an order of the d orbitals can distort a crystal far more than it really does."], "caution": "Some of these results are doubtful; see the notes after them.", "structure": {"cell": {"a": 6.688, "b": 11.566, "c": 6.779, "beta": 90.3}, "sites": [["Tl", "2a", 0, 0, 0], ["Y", "2b", 0, 0.3309, 0.5], ["Fe", "2b", 0, 0.6663, 0.5], ["Cl", "4c", 0.1261, 0.5077, 0.7149], ["Cl", "4c", 0.1732, 0.8097, 0.714], ["Cl", "4c", 0.1987, 0.1838, 0.7214]], "relaxed_in": "r²SCAN+U+rVV10 (U = 2.5 eV on Fe)", "before_relaxation": {"source": "a calculated one from the Alexandria database", "space_group": "P312", "cell": {"a": 6.716, "c": 7.125}, "sites": [["Tl", "1a", 0, 0, 0], ["Y", "1d", "1/3", "2/3", 0.5], ["Fe", "1f", "2/3", "1/3", 0.5], ["Cl", "6l", 0.3816, 0.0179, 0.2938]]}}, "values": {"formation_energy_eV_per_atom": -1.812, "energy_above_hull_meV_per_atom": 41, "band_gap_eV": 3.13, "gap_is_direct": false, "least_direct_gap_eV": 3.16, "density_g_per_cm3": 3.56, "volume_Å3_per_atom": 29.13, "magnetic_order": "ferromagnetic", "kind_of_order_is_decided_in_this_method": false, "net_moment_μB_per_formula_unit": 4.0, "formation_energy_with_spin_orbit_eV_per_atom": -1.791, "band_gap_with_spin_orbit_eV": 3.07, "dimensions_of_bonding": 3, "is_polar": false, "nearest_neighbours_Å": {"Fe–Cl": 2.49, "Y–Cl": 2.63, "Tl–Cl": 3.14}, "neighbours": {"Tl": "6 Cl (2 at 3.14, 2 at 3.15 and 2 at 3.16 Å) [TlCl₆ octahedron, angles 86 to 96°]", "Y": "6 Cl (2 at 2.63, 2 at 2.64 and 2 at 2.65 Å) [YCl₆ octahedron, angles 79 to 99°]", "Fe": "6 Cl (4 at 2.49 and 2 at 2.53 Å) [FeCl₆ octahedron, angles 85 to 98°]", "Cl1": "1 Fe at 2.49 Å, 1 Y at 2.65 Å and 1 Tl at 3.15 Å", "Cl2": "1 Fe at 2.49 Å, 1 Y at 2.64 Å and 1 Tl at 3.16 Å", "Cl3": "1 Fe at 2.53 Å, 1 Y at 2.63 Å and 1 Tl at 3.14 Å"}, "shortest_distances_of_other_pairs_Å": {"Y–Fe": 3.85}, "lowest_mixture_of_other_formulas": [{"formula": "TlY2Cl7", "space_group": "P2_1/c", "share_of_atoms": 0.37, "formation_energy_eV_per_atom": -2.355, "structure_is_by_analogy": true}, {"formula": "FeCl2", "space_group": "C2/m", "share_of_atoms": 0.333, "formation_energy_eV_per_atom": -1.217, "structure_is_from": "the Materials Project"}, {"formula": "Tl2YCl5", "space_group": "Pnma", "share_of_atoms": 0.296, "formation_energy_eV_per_atom": -1.942, "structure_is_from": "Alexandria"}], "energy_above_that_mixture_meV_per_atom": 41}, "notes_on_the_results": {"notes": ["Another state ties with parallel spins, which are shown by convention.", "The lowest orders that were compared lie within 1 meV per magnetic atom of each other, so in this method the crystal would order only below about 10 K, if at all, unless other pairs of spins couple more strongly.", "The crystal's relaxation began in space group P312 with 9 atoms in the primitive cell, and didn't keep that symmetry.", "Through its 6 Cl, Tl shares corners with 6 Y and 6 Fe. Through its 6 Cl, Y shares edges with 3 Fe, and corners with 6 Tl. Through its 6 Cl, Fe shares edges with 3 Y, and corners with 6 Tl.", "The formation energy is relative to hcp Tl, hcp Y (ferromagnetic in r²SCAN+rVV10, unlike the real metal; the moments lower that metal by about 40 meV per Y atom), Fe's fitted energy and Cl₂'s fitted energy.", "The magnetic order is undecided, since the lowest states are too close to rank with confidence.", "The gap depends on the order: in r²SCAN+U+rVV10 and on the same k-points, another state, with opposed spins and no net moment, has a gap that is 0.08 eV wider.", "Occupations of the d shells' natural orbitals, out of 1 for each spin, with U = 2.5 eV on Fe: Fe, majority 1.00 × 5 and minority 0.99, 0.12, 0.10, 0.03 × 2.", "The electrons with a U may settle in several states, and this is the lowest that a search found in this cell. The orbitals with a U have less symmetry than the starting structure, and the atoms were free to follow.", "The band gap is indirect, from a point near k = (0.47, 0, 0.31) to a point near k = (0.67, 0, −0.22). Both edges of the gap belong to the minority spin. The least direct gap within one spin lies at the zone-boundary point k = (0.5, 0.5, 0). Here k is in the reciprocal axes of the conventional cell."]}, "run_times": {"relaxation_and_ground_state": ["The learned potential PET-OMat, first guess at the structure, which DFT may not use (9 atoms): 9 s on 4 vCPUs (AMD EPYC).", "Our DFT code, r²SCAN+U+rVV10 single point (9 atoms, 4×4×4 k-mesh, spin-polarised): 78 s on 4 vCPUs (Intel Xeon).", "Our DFT code, r²SCAN+U+rVV10 search for the lowest filling of the orbitals, 3 runs (9 atoms, 12 k-points, spin-polarised, light settings): 28 s to 3.5 min each on 4 vCPUs (Intel Xeon), summing to 6.6 min.", "Our DFT code, r²SCAN+U+rVV10 single point, 13 runs: from 9 s (9 atoms, 3×3×3 k-mesh, light settings) to 64 s (9 atoms, 36 k-points, spin-polarised) on 4 vCPUs (Intel Xeon), summing to 6.2 min.", "Our DFT code, r²SCAN+U+rVV10 single point, 2 runs (18 atoms, 12 k-points, spin-polarised, light settings): 12 to 23 s each on 16 vCPUs (Intel Xeon).", "Our DFT code, r²SCAN+U+rVV10 relaxation, 6 runs (spin-polarised): from 8 s (9 atoms, 32 k-points, 2 steps) to 3.5 min (18 atoms, 90 k-points, 2 steps) on 16 vCPUs, summing to 6.0 min.", "Our DFT code, r²SCAN+U+rVV10 single point with band energies, 2 runs (9 atoms, 180 k-points, spin-polarised): 33 s (bands at 31 k-points) and 50 s (bands at 85 k-points) on 16 vCPUs (Intel Xeon).", "Our DFT code, r²SCAN+U+rVV10 single point with band energies (9 atoms, 3×3×3 k-mesh, bands at 20 k-points, spin-polarised): 40 s on 4 vCPUs (Intel Xeon).", "Our DFT code, r²SCAN+U+rVV10+SOC single point with band energies (9 atoms, 3×3×3 k-mesh, bands at 20 k-points): 34 s on 16 vCPUs (Intel Xeon).", "Together these used 3.3 vCPU-hours."]}}